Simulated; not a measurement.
{"formula": "K2Cd(CN)4", "space_group": "Fd-3m", "property": "relaxed structure and ground state", "method": {"name": "r²SCAN", "program": "dft", "in_general": "The crystal is relaxed with density functional theory in a plane-wave PAW code, using r²SCAN, a meta-GGA functional, with spin. DFT starts from a learned potential's guess (PET-MAD or PET-OMat) where that lies near the starting structure, and from the starting structure too where the guess goes far. A few collinear magnetic orders are tried wherever a moment survives, and the relaxation keeps the starting symmetry unless such an order lowers it. All this is at 0 K, for perfectly ordered crystals, without zero-point energy, spin–orbit coupling, a Hubbard U or long-range dispersion forces."}, "structure": {"origin_choice": 2, "cell": {"a": 12.868}, "sites": [["K", "16c", 0, 0, 0], ["Cd", "8b", 0.375, 0.375, 0.375], ["C", "32e", 0.2758, 0.2758, 0.2758], ["N", "32e", 0.2237, 0.2237, 0.2237]], "relaxed_in": "r²SCAN", "starting_structure": "a calculated one from the Materials Project", "before_relaxation": {"space_group": "Fd-3m", "origin_choice": 2, "cell": {"a": 13.063}, "sites": [["K", "16c", 0, 0, 0], ["Cd", "8b", 0.375, 0.375, 0.375], ["C", "32e", 0.2767, 0.2767, 0.2767], ["N", "32e", 0.2249, 0.2249, 0.2249]]}}, "values": {"volume_Å3_per_atom": 24.21, "density_g_per_cm3": 1.84, "formation_energy_eV_per_atom": -0.121, "cohesive_energy_eV_per_atom": 4.88, "band_gap_eV": 6.5, "least_direct_gap_eV": 6.57, "magnetic_order": "none"}, "notes_on_the_results": {"notes": ["Relaxed K₂Cd(CN)₄: space group Fd-3m, 22 atoms in the primitive cell, 24.21 Å³ per atom, 1.84 g/cm³", "Neighbours: K has 6 N at 2.92 Å [KN₆ octahedron, angles 76 to 104°]. Cd has 4 C at 2.21 Å [CdC₄ tetrahedron]. C has 1 N at 1.16 Å and 1 Cd at 2.21 Å (N–C–Cd 180°). N has 1 C at 1.16 Å and 3 K at 2.92 Å.", "Formation energy: −0.121 eV per atom, from bcc K (space group Im-3m), hcp Cd (space group P6_3/mmc), graphite (space group P6_3/mmc) and N₂ molecules.", "Magnetism: no moments survive from a start with parallel spins.", "Band gap (r²SCAN): 6.50 eV, indirect, from X to Γ. The least direct gap is 6.57 eV, at X."]}, "run_times": {"this_calculation": ["The learned potential PET-MAD, first guess at the structure, which DFT may not use (22 atoms): 13 s on 4 vCPUs (AMD EPYC).", "r²SCAN single point, 2 runs (22 atoms): 15 s (4×4×4 k-mesh) and 43 s (16 k-points, spin-polarised) on 4 vCPUs (Intel Xeon).", "r²SCAN relaxation (22 atoms, 16 k-points, 4 steps): 15 s on 4 vCPUs (Intel Xeon).", "r²SCAN single point with band energies (22 atoms, 16 k-points, bands at 22 k-points): 7 s on 16 vCPUs (AMD EPYC).", "r²SCAN single point with band energies, 2 runs (22 atoms, 16 k-points): 10 s (bands at 6 k-points) and 12 s (bands at 18 k-points) on 4 vCPUs (Intel Xeon).", "Together these used 9.1 vCPU-minutes."]}}